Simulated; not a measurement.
{"formula": "K3NaVBr6", "space_group": "R-3m", "property": "effective masses", "method": {"name": "r²SCAN+U+rVV10 without spin–orbit coupling or phonons, as the bare bands' conductivity masses, averaged over each edge's carriers at 300 K", "program": "The DFT code and BoltzTraP2 26.3.1"}, "notes": ["A carrier's mass is the harmonic mean over directions.", "The distance to the next band is the least at one k-point, among the states within 0.1 eV of the edge.", "The masses are averaged over magnetic domains.", "The moments are held in their order, which a real crystal may have lost at 300 K. Another order, even of nearly the same energy, can halve or double a heavy mass.", "Values are capped at 50 mₑ. A heavier mass is only rough, and the interpolation's noise can make it far too light.", "These masses can depend strongly on the U, and with the same U two codes differed by a quarter in one of our tests. Real carriers in such a crystal may hop as small polarons, which are left out.", "The remaining notes are on the crystal's structure and ground state.", "In our tests on five chlorides and bromides, the gap in r²SCAN with a U was up to 1.5 eV too narrow.", "r²SCAN+U+rVV10 can choose the wrong magnetic order, or give one to a crystal that really has none."], "caution": "Some of these results are doubtful; see the notes after them.", "structure": {"cell": {"a": 13.228, "c": 7.118}, "sites": [["K", "9d", 0.5, 0, 0.5], ["Na", "3b", 0, 0, 0.5], ["V", "3a", 0, 0, 0], ["Br", "18h", 0.0942, 0.9058, 0.2215]], "relaxed_in": "r²SCAN+U+rVV10 (U = 1 eV on V)", "starting_structure": "a calculated one, made by putting other elements into a structure from the Materials Project or the Crystallography Open Database and relaxing it with the learned potential PET-OMat"}, "values": {"electron_mass_mₑ": 0.45, "electron_masses_by_direction_mₑ": {"in the ab plane": 0.44, "along c": 0.46}, "electron_density_of_states_mass_mₑ": 0.42, "effective_density_of_conduction_states_at_300_K_per_cm3": 6.9e+18, "distance_to_the_next_conduction_band_of_its_spin_eV": 0.09, "hole_mass_mₑ": "over 50", "hole_masses_by_direction_mₑ": {"in the ab plane": 45, "along c": "over 50"}, "hole_density_of_states_mass_mₑ": 16, "effective_density_of_valence_states_at_300_K_per_cm3": 1.6e+21, "distance_to_the_next_valence_band_of_its_spin_eV": 0.0}, "ground_state": {"method": "r²SCAN+U+rVV10", "program": "dft", "energy_above_hull_meV_per_atom": 53, "magnetic_order": "antiferromagnetic"}, "notes_on_the_results": {"notes": ["Holes: 45.2 mₑ in the ab plane and 110 along c, with a harmonic mean of 56. Their density-of-states mass, with all bands and valleys, is 16.1 mₑ. At the edge's own wavevector, the next band of its spin lies 0.04 eV lower. Among the states within 0.1 eV of the edge, that vertical distance falls to zero.", "The magnetic cell is twice as large as the crystal's primitive cell. That folds the bands, so the next band can be the same one, brought from another wavevector.", "The remaining notes are on the crystal's structure and ground state.", "The spins lie 7.1 Å or more apart and hardly couple, so they would be paramagnetic at all but the lowest temperatures."], "on_the_method": {"known_error": "We have no test on magnets or on bands as narrow as its holes', whose masses depend strongly on the functional and the U, and whose real carriers often hop as small polarons."}}, "run_times": {"this_property": ["r²SCAN+U+rVV10 single point with band energies, 7 runs (22 atoms, 80 k-points, spin-polarised): from 25 s (bands at 5 k-points) to 3.3 min (bands at 320 k-points) on 16 vCPUs (Intel Xeon), summing to 13 min.", "BoltzTraP2, band interpolation and Boltzmann transport (22 atoms, 12 bands, 392 irreducible k-points): 11 s on 4 vCPUs (AMD EPYC).", "Together these used 3.5 vCPU-hours."]}}